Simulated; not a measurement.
{"formula": "LaY3Ga2", "space_group": "Pmc2_1", "property": "orbital make-up of the electronic states", "method": {"name": "r²SCAN, with Löwdin's projections of the states", "program": "our DFT code", "known_error": "In our tests on 61 crystals, our DFT code and VASP agreed within 0.05 eV on a centre and 1 point on a share nine times in ten, but another choice of orbitals often changes a share by 10 to 60% of itself, and typically moves a centre by 0.1 eV, or by 0.3 for an early metal's d and 0.7 for a metal's p."}, "notes": ["Our DFT code projects the states on free atoms' orbitals, made orthogonal by Löwdin's method, and our own script averages over energy, so counts and shares are approximate.", "A shell's centre is the mean energy of the middle 80% of its filled states, over all its element's atoms, and its marks are the means around their 10% and 90% points. Its count includes its share of the bonds, so a formally empty shell has one too.", "Energies are from the Fermi level, and states are counted down to −12 eV, or −17 for La 5d, Y 4d, Ga 4s and Ga 4p. A shell may have gaps between its marks, so its centre is a mean and needn't be a level. Weight in a distant band can pull a mark far out, and the centre too.", "Densities of states are of both spins, and are converged to about 5%, except beside narrow peaks and in dips. Those at the Fermi level are averaged over about 0.1 eV, so beside a steep edge they take in its tail.", "The rest of the states lies in shells that aren't named, such as most elements' outer s, or in no orbital, as between the atoms. Most metals' empty p shells aren't projected on, so their neighbours' counts and shares take in part of that weight.", "The d shells of La and Y are wide enough to take in part of the neighbours' states, so their weight in the filled states and at the Fermi level can be too high.", "The f shell of La is empty in the free atom, so its count is mixed in from other states, and its weight in the filled states and at the Fermi level depends much on the projection.", "The remaining notes are on the crystal's structure and ground state.", "r²SCAN can give a metal moments that are too large, or that the real one lacks, and can choose the wrong order."], "caution": "The crystal's structure or ground state is in some doubt; see the notes after the results.", "structure": {"cell": {"a": 4.651, "b": 8.962, "c": 8.067}, "sites": [["La", "2a", 0, 0.0856, 0], ["Y", "2a", 0, 0.3299, 0.3791], ["Y", "2b", 0.5, 0.1837, 0.668], ["Y", "2b", 0.5, 0.4162, 0.0517], ["Ga", "2a", 0, 0.3688, 0.7513], ["Ga", "2b", 0.5, 0.1351, 0.2877]], "relaxed_in": "r²SCAN", "starting_structure": "a calculated one from the Alexandria database"}, "values": {"filled_shells": {"La 5d": {"electrons_per_atom": 2.2, "centre_eV": -1.29, "lower_mark_eV": -4.4, "upper_mark_eV": -0.3}, "La 4f": {"electrons_per_atom": 0.1, "centre_eV": -0.88, "lower_mark_eV": -2.9, "upper_mark_eV": -0.2}, "Y 4d": {"electrons_per_atom": 1.9, "centre_eV": -1.38, "lower_mark_eV": -4.6, "upper_mark_eV": -0.3}, "Ga 4s": {"electrons_per_atom": 1.2, "centre_eV": -6.04, "lower_mark_eV": -6.6, "upper_mark_eV": -4.9}, "Ga 4p": {"electrons_per_atom": 2.6, "centre_eV": -1.39, "lower_mark_eV": -2.7, "upper_mark_eV": -0.5}}, "states_at_the_fermi_level_per_eV_per_atom": 0.57, "mean_states_per_eV_per_atom_in_ranges_from_the_fermi_level": {"−1.5 to 0 eV": 1.01, "−0.3 to 0 eV": 0.56, "0 to 0.3 eV": 0.5, "0 to 1.5 eV": 0.96}, "shares_at_the_fermi_level_percent": {"Y 4d": 59, "La 5d": 18, "Ga 4p": 14, "La 4f": 2, "Ga 4s": 1, "the rest": 6}, "states_at_the_fermi_level_per_eV_per_atom_of_its_element": {"La 5d": 0.62, "La 4f": 0.072, "Y 4d": 0.67, "Ga 4s": 0.013, "Ga 4p": 0.24}}, "ground_state": {"method": "r²SCAN", "program": "our DFT code", "energy_above_hull_meV_per_atom": 31, "magnetic_order": "ferromagnetic"}, "notes_on_the_results": {"notes": ["Within 1.5 eV of the Fermi level the density of states, per eV and atom and averaged over about 0.1 eV, is highest (1.49) at −0.80 eV. It stays above half of that from −1.48 to −0.43 eV. Within 1.5 eV of the Fermi level it is lowest (0.47) at +0.15 eV.", "The remaining notes are on the crystal's structure and ground state.", "The crystal's relaxation moved far from the starting structure."]}, "run_times": {"this_property": ["Our DFT code, r²SCAN single point with density of states (12 atoms, 160 k-points, 896-point k-mesh for the density of states, spin-polarised): 3.5 min on 16 vCPUs (AMD EPYC)."]}}